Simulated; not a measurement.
{"material": "TiGa₃ on ZnO(10-10)", "family": "contacts to zinc oxide and gallium oxide", "design": {"semiconductor": "ZnO", "face": "(10-10)", "contact": "TiGa3"}, "name": "TiGa₃ on ZnO(10-10)", "semiconductor": "ZnO", "semiconductor_face": "(10-10)", "contact": "TiGa3", "contact_structure": "relaxed from COD 1533859", "contact_space_group": "I4/mmm", "spin": "none, so any magnetic order is left out", "terminating_element": null, "segregated_element": null, "method": "Periodic cells of alternating semiconductor and contact, each with two interfaces and its own orientation of the contact, which takes the strain. The learned potential PET-MAD chose each cell's endings and arrangement. Our DFT code then relaxed all but the semiconductor's middle in r²SCAN (PAW, 480 eV). A barrier joins r²SCAN's Fermi level to the bulk's HSE06 band edges through the electrostatic potential in that middle, with spin–orbit coupling in the valence edge. It and the interface energy are means of the cell's two interfaces. The interface energy is against the bulk semiconductor and the strained contact, whose strain energy is the learned potential's, at the chemical potentials given, which are in the middle of any range that is left free, and against the pure element for any added atoms. That with no reservoir has each cell at the potentials that favour it least, of those that the two crystals allow. A relaxation has settled once its forces are under 0.12 eV/Å and the next step promises under 0.03 eV, or once they are under 0.35 eV/Å and two steps have gained under 0.03 eV.", "check_against_measurements": {"summary": "This method failed its comparison with measurements on such contacts. Against published electron barriers of 28 contacts on ZnO and β-Ga₂O₃, it was 0.57 eV off (root mean square), and 0.28 eV too low on average. The difference between two contacts was 0.75 eV off, which is worse than the 0.25 eV of predicting none, as it makes barriers vary with the metal far more than measured ones do. Compounds and interface energies are unchecked. That comparison came before the search was made to favour stoichiometric faces, and a rerun of most of its cases was still worse than predicting none. The calculated gaps of ZnO and β-Ga₂O₃ are only 2.50 and 4.19 eV, against a measured 3.35 (as quoted in Allen's thesis, University of Canterbury, 2008) and 4.88 (as quoted by Mock et al., Physical Review B 96, 245205, 2017), so hole barriers are probably too low. So these values are this method's, and aren't known to be a real contact's.", "properties": {}}, "notes": ["with one cell, the barrier is that of the arrangement found, and another search could give a different one", "every interface is clean and at 0 K; the search lets the outer 3 to 4 Å of each crystal mix, which for a reactive metal can take up most or all of the contact, as that may be only 11 Å thick", "the search is short and can miss the lowest arrangement, and the barriers have no image lowering or band bending", "the k-mesh is shifted to leave out the zone's centre, so states at a band's very edge aren't sampled; a negative barrier means that the Fermi level lies in the band, and its size is rough", "VASP supplied the band edges' small steps from the k-mesh to the true extrema, and the spin–orbit shift", "in choosing the cells, any more or less O than a stoichiometric face has was priced at whichever end of the semiconductor's range of chemical potentials favours it least"], "caution": "Some of these results are doubtful; see the notes after them.", "electron_barrier_eV": -0.27, "hole_barrier_eV": 2.77, "hse06_band_gap_eV": 2.5, "interface_energy_J_per_m2": 0.5, "interface_energy_with_no_reservoir_J_per_m2": 1.01, "values_are": "means over the cells", "cells_without_a_result": 0, "barrier_standard_error_eV": 0.27, "barrier_standard_error_is": "from the 0.27 eV by which such a contact's cells usually scatter", "chemical_potentials_against_the_elements_eV": {"Zn": -1.64, "O": -1.64, "Ti": -0.8, "Ga": -0.27}, "cells": [{"contact_face": "(112)", "contact_strains_percent": [-1.8, -5.0], "area_angstrom2": 50.8, "formula": "Ga33O49Ti13Zn48", "electron_barrier_eV": -0.27, "hole_barrier_eV": 2.77, "interface_energy_J_per_m2": 0.5, "rough_electron_barriers_at_the_semiconductors_upper_and_lower_faces_from_the_field_in_its_middle_eV": [-0.49, -0.05], "k_mesh": [6, 4, 1], "largest_force_eV_per_angstrom": 0.101, "relaxation_settled": true, "thickest_mixed_layer_angstrom": 0.0, "contact_atoms": 46, "contact_atoms_over_3.6_angstrom_from_the_semiconductors": 32, "structure_from_the_learned_potential": {"lattice_angstrom": [[0.0, 5.226, 0.0], [-9.716, 0.0, 0.0], [2.001, 1.134, 37.419]], "species": ["Ga", "Ga", "Ti", "Ga", "Ga", "Ga", "Ga", "Ti", "Ga", "Ga", "Ga", "Ga", "Ti", "Ga", "Ga", "Ti", "Ti", "O", "O", "Zn", "Zn", "O", "Zn", "O", "O", "Zn", "O", "Zn", "O", "Zn", "O", "O", "Zn", "Zn", "Zn", "O", "Zn", "O", "O", "Zn", "O", "Zn", "O", "O", "O", "Zn", "Zn", "Zn", "Zn", "O", "Zn", "O", "Zn", "O", "Zn", "O", "Zn", "O", "Zn", "O", "Zn", "O", "Zn", "O", "Zn", "O", "Zn", "O", "Zn", "O", "Zn", "O", "Zn", "O", "Zn", "O", "Zn", "O", "Zn", "O", "Zn", "O", "Zn", "O", "Zn", "O", "Zn", "O", "Zn", "O", "Zn", "O", "Zn", "O", "Zn", "O", "Zn", "Zn", "Zn", "O", "O", "O", "Zn", "O", "Zn", "O", "Zn", "O", "Zn", "O", "O", "Zn", "Zn", "O", "Ti", "Ti", "Ga", "Ga", "Ga", "Ga", "Ga", "Ga", "Ga", "Ti", "Ga", "Ti", "Ga", "Ga", "Ga", "Ga", "Ga", "Ga", "Ga", "Ti", "Ti", "Ga", "Ga", "Ga", "Ga", "Ga", "Ga", "Ti", "Ti"], "cartesian_positions_angstrom": [[-9.093, 1.984, -17.365], [-9.088, 4.531, -17.338], [-1.807, 3.247, -17.381], [-4.249, 4.553, -17.228], [-6.632, 0.639, -17.204], [-1.626, 0.649, -17.159], [-4.218, 1.953, -17.134], [-6.699, 3.249, -17.096], [-2.612, 4.476, -15.196], [-2.652, 1.868, -14.996], [-7.948, 1.951, -14.976], [-7.918, 4.661, -14.94], [-5.315, 0.721, -14.782], [-5.739, 3.337, -14.437], [-0.358, 3.315, -14.123], [-0.074, 0.697, -13.218], [-3.154, 5.197, -12.816], [-4.791, 0.652, -12.347], [-3.209, 3.487, -12.314], [-7.618, 2.575, -12.235], [-5.019, 2.651, -12.174], [-8.516, 0.743, -11.997], [-1.416, 2.766, -11.968], [-1.615, 0.68, -11.956], [-8.063, 3.183, -10.397], [-4.913, 5.153, -10.311], [-4.934, 3.178, -10.273], [-8.131, 5.134, -10.243], [-1.539, 3.203, -10.107], [-1.601, 5.166, -10.029], [-6.502, 0.573, -9.4], [-3.311, 0.591, -9.385], [-3.277, 2.583, -9.353], [-6.513, 2.55, -9.304], [-9.6, 2.55, -9.281], [-9.678, 0.584, -9.256], [-6.48, 5.198, -7.472], [-3.248, 3.223, -7.501], [-6.487, 3.219, -7.485], [-3.266, 5.202, -7.454], [-9.687, 3.212, -7.447], [-9.706, 5.184, -7.369], [-1.644, 0.616, -6.552], [-4.875, 0.623, -6.556], [-8.071, 0.614, -6.528], [-1.626, 2.6, -6.543], [-4.858, 2.603, -6.532], [-8.079, 2.588, -6.495], [-4.86, 0.006, -4.66], [-4.858, 3.249, -4.686], [-1.624, 0.0, -4.654], [-1.62, 3.244, -4.69], [-8.093, 0.0, -4.64], [-8.095, 3.25, -4.664], [-6.478, 2.62, -3.74], [-6.478, 0.64, -3.74], [-3.239, 2.62, -3.74], [-3.239, 0.64, -3.74], [0.0, 2.62, -3.74], [0.0, 0.64, -3.74], [-3.239, 0.008, -1.87], [-3.239, 3.253, -1.87], [0.0, 0.008, -1.87], [0.0, 3.253, -1.87], [-6.478, 0.008, -1.87], [-6.478, 3.253, -1.87], [-4.858, 2.62, -0.935], [-4.858, 0.64, -0.935], [-1.619, 2.62, -0.935], [-1.619, 0.64, -0.935], [-8.097, 2.62, -0.935], [-8.097, 0.64, -0.935], [-1.619, 0.008, 0.935], [-1.619, 3.253, 0.935], [-8.097, 0.008, 0.935], [-8.097, 3.253, 0.935], [-4.858, 0.008, 0.935], [-4.858, 3.253, 0.935], [-3.239, 2.62, 1.87], [-3.239, 0.64, 1.87], [0.0, 2.62, 1.87], [0.0, 0.64, 1.87], [-6.478, 2.62, 1.87], [-6.478, 0.64, 1.87], [0.0, 0.008, 3.74], [0.0, 3.253, 3.74], [-6.478, 0.008, 3.74], [-6.478, 3.253, 3.74], [-3.239, 0.008, 3.74], [-3.239, 3.253, 3.74], [-1.615, 2.616, 4.639], [-1.616, 0.638, 4.679], [-8.097, 2.616, 4.653], [-8.1, 0.63, 4.72], [-4.862, 2.605, 4.616], [-4.86, 0.63, 4.679], [-1.574, 5.201, 6.506], [-4.869, 5.186, 6.506], [-8.134, 5.226, 6.577], [-4.873, 3.216, 6.512], [-8.091, 3.245, 6.555], [-1.597, 3.224, 6.55], [-3.236, 2.532, 7.336], [-3.234, 0.572, 7.416], [-6.473, 2.605, 7.411], [-6.466, 0.624, 7.489], [-9.709, 2.606, 7.476], [-0.024, 0.636, 7.553], [-2.98, 5.154, 9.227], [-3.454, 3.194, 9.185], [-9.496, 3.374, 9.29], [-6.449, 0.24, 9.356], [-0.358, 0.166, 9.461], [-6.418, 3.173, 9.42], [-8.096, 3.244, 10.382], [-4.73, 3.09, 10.433], [-2.113, 1.341, 11.071], [-8.113, 0.681, 11.059], [-4.734, 0.509, 11.078], [-3.677, 4.304, 12.878], [-8.614, 4.338, 12.924], [-1.245, 3.047, 13.113], [-6.205, 3.098, 13.093], [-3.704, 1.759, 13.201], [-6.221, 0.544, 13.269], [-8.598, 1.778, 13.341], [-1.265, 0.421, 13.324], [-4.852, 3.096, 15.474], [-9.723, 3.099, 15.534], [-4.832, 0.439, 15.498], [-9.707, 0.441, 15.562], [-7.206, 1.794, 15.533], [-2.355, 1.769, 15.49], [-2.472, 4.375, 15.429], [-7.308, 4.4, 15.424], [-3.554, 0.498, 17.843], [-8.392, 0.497, 17.796], [-3.55, 3.061, 17.861], [-8.407, 3.08, 17.773], [-5.962, 4.391, 17.849], [-1.191, 4.383, 17.824], [-1.107, 1.771, 17.908], [-5.94, 1.779, 17.832]]}, "structure_relaxed_in_r2scan": {"lattice_angstrom": [[0.0, 5.226, 0.0], [-9.716, 0.0, 0.0], [1.985, 1.141, 37.445]], "species": ["Ga", "Ga", "Ti", "Ga", "Ga", "Ga", "Ga", "Ti", "Ga", "Ga", "Ga", "Ga", "Ti", "Ga", "Ga", "Ti", "Ti", "O", "O", "Zn", "Zn", "O", "Zn", "O", "O", "Zn", "O", "Zn", "O", "Zn", "O", "O", "Zn", "Zn", "Zn", "O", "Zn", "O", "O", "Zn", "O", "Zn", "O", "O", "O", "Zn", "Zn", "Zn", "Zn", "O", "Zn", "O", "Zn", "O", "Zn", "O", "Zn", "O", "Zn", "O", "Zn", "O", "Zn", "O", "Zn", "O", "Zn", "O", "Zn", "O", "Zn", "O", "Zn", "O", "Zn", "O", "Zn", "O", "Zn", "O", "Zn", "O", "Zn", "O", "Zn", "O", "Zn", "O", "Zn", "O", "Zn", "O", "Zn", "O", "Zn", "O", "Zn", "Zn", "Zn", "O", "O", "O", "Zn", "O", "Zn", "O", "Zn", "O", "Zn", "O", "O", "Zn", "Zn", "O", "Ti", "Ti", "Ga", "Ga", "Ga", "Ga", "Ga", "Ga", "Ga", "Ti", "Ga", "Ti", "Ga", "Ga", "Ga", "Ga", "Ga", "Ga", "Ga", "Ti", "Ti", "Ga", "Ga", "Ga", "Ga", "Ga", "Ga", "Ti", "Ti"], "cartesian_positions_angstrom": [[-9.096, 1.971, -17.342], [-9.098, 4.511, -17.312], [-1.793, 3.235, -17.335], [-4.252, 4.554, -17.293], [-6.712, 0.626, -17.186], [-1.648, 0.636, -17.151], [-4.223, 1.945, -17.223], [-6.689, 3.237, -17.106], [-2.754, 4.506, -15.197], [-2.7, 1.89, -15.021], [-7.933, 1.942, -14.963], [-7.877, 4.646, -14.897], [-5.279, 0.671, -14.912], [-5.706, 3.296, -14.44], [-0.404, 3.33, -14.221], [-0.058, 0.706, -13.234], [-3.166, 5.222, -12.785], [-4.758, 0.682, -12.204], [-3.195, 3.502, -12.306], [-7.698, 2.611, -12.311], [-5.006, 2.666, -12.162], [-8.519, 0.718, -11.99], [-1.39, 2.785, -12.014], [-1.616, 0.706, -11.959], [-8.052, 3.188, -10.423], [-4.91, 5.17, -10.3], [-4.928, 3.198, -10.25], [-8.119, 5.14, -10.256], [-1.523, 3.227, -10.124], [-1.58, 5.189, -10.061], [-6.504, 0.582, -9.374], [-3.287, 0.605, -9.367], [-3.256, 2.598, -9.376], [-6.516, 2.56, -9.32], [-9.591, 2.561, -9.307], [-9.665, 0.595, -9.246], [-6.479, 5.198, -7.474], [-3.243, 3.227, -7.498], [-6.488, 3.22, -7.479], [-3.26, 5.207, -7.468], [-9.681, 3.214, -7.453], [-9.702, 5.186, -7.381], [-1.638, 0.618, -6.545], [-4.87, 0.622, -6.55], [-8.071, 0.615, -6.518], [-1.621, 2.602, -6.554], [-4.854, 2.604, -6.542], [-8.079, 2.588, -6.499], [-4.859, 0.004, -4.666], [-4.858, 3.248, -4.683], [-1.623, -0.0, -4.661], [-1.619, 3.244, -4.688], [-8.093, -0.002, -4.644], [-8.095, 3.25, -4.658], [-6.478, 2.62, -3.74], [-6.478, 0.64, -3.74], [-3.239, 2.62, -3.74], [-3.239, 0.64, -3.74], [0.0, 2.62, -3.74], [0.0, 0.64, -3.74], [-3.239, 0.008, -1.87], [-3.239, 3.253, -1.87], [0.0, 0.008, -1.87], [0.0, 3.253, -1.87], [-6.478, 0.008, -1.87], [-6.478, 3.253, -1.87], [-4.858, 2.62, -0.935], [-4.858, 0.64, -0.935], [-1.619, 2.62, -0.935], [-1.619, 0.64, -0.935], [-8.097, 2.62, -0.935], [-8.097, 0.64, -0.935], [-1.619, 0.008, 0.935], [-1.619, 3.253, 0.935], [-8.097, 0.008, 0.935], [-8.097, 3.253, 0.935], [-4.858, 0.008, 0.935], [-4.858, 3.253, 0.935], [-3.239, 2.62, 1.87], [-3.239, 0.64, 1.87], [0.0, 2.62, 1.87], [0.0, 0.64, 1.87], [-6.478, 2.62, 1.87], [-6.478, 0.64, 1.87], [0.0, 0.008, 3.74], [0.0, 3.253, 3.74], [-6.478, 0.008, 3.74], [-6.478, 3.253, 3.74], [-3.239, 0.008, 3.74], [-3.239, 3.253, 3.74], [-1.614, 2.614, 4.645], [-1.616, 0.637, 4.672], [-8.096, 2.614, 4.667], [-8.101, 0.628, 4.717], [-4.863, 2.604, 4.629], [-4.859, 0.63, 4.67], [-1.571, 5.201, 6.506], [-4.866, 5.183, 6.506], [-8.134, 5.223, 6.59], [-4.873, 3.213, 6.516], [-8.083, 3.24, 6.559], [-1.595, 3.225, 6.54], [-3.231, 2.533, 7.351], [-3.225, 0.572, 7.406], [-6.468, 2.6, 7.444], [-6.461, 0.616, 7.478], [-9.71, 2.608, 7.488], [-0.03, 0.641, 7.552], [-3.076, 5.166, 9.232], [-3.411, 3.205, 9.175], [-9.508, 3.417, 9.271], [-6.413, 0.219, 9.359], [-0.339, 0.164, 9.474], [-6.414, 3.194, 9.417], [-8.096, 3.268, 10.362], [-4.696, 3.108, 10.433], [-2.097, 1.294, 11.102], [-8.085, 0.705, 11.044], [-4.72, 0.526, 11.072], [-3.611, 4.337, 12.863], [-8.616, 4.367, 12.892], [-1.23, 3.05, 13.197], [-6.178, 3.081, 13.115], [-3.685, 1.788, 13.196], [-6.201, 0.533, 13.252], [-8.578, 1.812, 13.331], [-1.217, 0.459, 13.361], [-4.862, 3.111, 15.464], [-9.732, 3.108, 15.554], [-4.84, 0.443, 15.528], [-9.712, 0.452, 15.606], [-7.224, 1.792, 15.54], [-2.401, 1.77, 15.526], [-2.473, 4.381, 15.438], [-7.311, 4.394, 15.424], [-3.574, 0.502, 17.847], [-8.403, 0.502, 17.839], [-3.572, 3.063, 17.846], [-8.417, 3.06, 17.804], [-5.997, 4.386, 17.862], [-1.206, 4.385, 17.854], [-1.119, 1.774, 17.895], [-5.967, 1.773, 17.853]]}}], "notes_on_the_results": {"notes": ["at electron barriers under 0.37 eV the Fermi level is inside r²SCAN's own conduction band, whose electrons may hold the barrier up", "the search could add or remove atoms at the chemical potentials given, as if from a reservoir, and the interface energy includes what that gained; had the two crystals been their only source, with pure elements left over, the same cells would give 1.01 J/m², or less if those elements reacted in turn"]}, "run_times": ["structure search with the learned potential PET-MAD (143 atoms): 733 s on 16 vCPUs (AMD EPYC).", "r²SCAN relaxation in our DFT code (143 atoms): 349 s on 16 vCPUs (Intel Xeon).", "r²SCAN single point in our DFT code (143 atoms): 677 s on 16 vCPUs (AMD EPYC)."]}